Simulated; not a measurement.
{"material": "Pm-3m ScPd₃(100) on Cmcm TiSi₂(010)", "family": "joints between two conductors", "design": {"substrate": "TiSi2 Cmcm", "film": "ScPd3", "fit": 1}, "method": "One abrupt interface between two stoichiometric slabs in vacuum, at 0 K, with the film strained to the substrate. Indices are on the axes of each space group's standard setting. Each crystal was relaxed beforehand in r²SCAN+rVV10 in VASP. The learned potential PET-MAD ranked its faces and endings, and with D3 chose the arrangement, and but for magnetic metals and some other magnets set the film's thinning and inner displacements and each slab's far face, which DFT holds as they are. r²SCAN+rVV10 in our DFT code (PAW, 480 eV, dipole correction) relaxed up to 6 Å on each side of the interface, and the same atoms of each slab alone, for up to three pairs of endings. The values are those of the pair with the highest work of separation less the cost of its two cuts, which is the potential's less what the bare slabs gain in DFT.", "check_against_measurements": {"summary": "The works were compared with published values for 30 pairs. The 6 pairs of solid elements, whose values rest on estimated surface energies, were 0.27 J/m² off (root mean square), but the 24 of a metal on a carbide, nitride or boride, mostly measured as liquid drops and then raised by 28% (the median by which the solid metals' calculated surface energies exceed their liquids' measured surface tensions), were 1.3 J/m² too high on average, and their differences hardly beat predicting none (1.15 against 1.26 J/m²). The work functions of 41 faces, nearly all of elements, were 0.31 eV off, and 0.11 eV too low on average. Works between other compounds, and the distance, are unchecked. About a fifth of the library was added after this comparison: most of its magnets, ordered alloys and semimetals, every crystal of over 24 atoms, and those with Pr, Nd or a noble gas.", "properties": {"work of separation": {"bar": "missed, with an error in a change of 1.18 J/m², against a bar of 0.45 and 1.44 for predicting no change", "least_change_taken_as_resolved": "1.45 J/m²"}, "contact potential": {"bar": "missed, with an error in a change of 0.41 eV, against a bar of 0.30 and 0.82 for predicting no change", "least_change_taken_as_resolved": "0.45 eV"}}}, "warnings": ["Nothing tests how far the two crystals would react in time, or whether this interface could be grown. Other faces, endings or oxygen contents can give very different values."], "substrate": {"formula": "TiSi2", "space_group": "Cmcm", "lattice_lengths_A": [3.522, 13.501, 3.563], "face": "(010)", "cells_in_the_ending": 1, "outer_planes_before_relaxing": "Si₂, Ti at 2.0 Å, Si at 2.6 Å", "on_the_relaxed_bare_face": "each element's outermost atom lies at a depth of 0.0 Å for Si and 2.1 Å for Ti", "bare_work_function_eV": 5.3}, "film": {"formula": "ScPd3", "space_group": "Pm-3m", "lattice_lengths_A": [3.966, 3.966, 3.966], "face": "(100)", "cells_in_the_ending": 1, "outer_planes_before_relaxing": "Pd₂, ScPd at 2.0 Å", "on_the_relaxed_bare_face": "each element's outermost atom lies at a depth of 0.0 Å for Pd and 1.9 Å for Sc", "note": "The lattice lengths are the unstrained crystal's, and the bare levels the strained film's.", "bare_work_function_eV": 4.82}, "fit": "4 cells of ScPd₃(100) on 5 of TiSi₂(010), with [001] along [201], in 62.8 Å² and 108 atoms; the film is strained by +0.5% and −0.7% in the plane and +0.3% along its normal", "values": {"work_of_separation_J_per_m2": 4.07, "shortest_distance_across_A": 2.34, "contact_potential_eV": -0.48}, "standard_errors": {"work_of_separation_J_per_m2": 0.14, "contact_potential_eV": 0.82, "shortest_distance_across_A": 0.05}, "definitions": {"work_of_separation_J_per_m2": "The energy to part the interface into two relaxed slabs, with the film still strained.", "shortest_distance_across_A": "The shortest distance between an atom of the substrate and one of the film.", "contact_potential_eV": "The film's work function less the substrate's, on the bare faces that join.", "standard_errors": "Rough allowances for tied endings, a field in a slab, charge in r²SCAN's bands or a semimetal's gap on the k-mesh. They aren't statistical, and leave out the method's own error."}, "search": ["the learned potential PET-MAD, with D3's dispersion, relaxed 48 placings of 6 pairs of endings, and has a work of separation of 3.94 J/m² for this one", "TiSi₂ ends, before relaxing and in one cell of its face, in Si₂, Ti at 2.0 Å, Si at 2.6 Å", "ScPd₃ ends, before relaxing and in one cell of its face, in Pd₂, ScPd at 2.0 Å"], "other_endings": ["in the same DFT with TiSi₂ ending in Si, Ti at 0.6 Å, Si₂ at 2.6 Å, which ranks 0.15 J/m² behind: contact potential +0.56 eV and work of separation 3.80 J/m², with a bare work function of 4.26 eV for TiSi₂ and Pd–Si nearest across (its joined cell's furthest atom, of Pd, moved 0.76 Å)", "in the same DFT with TiSi₂ ending in Ti, Si at 0.6 Å, Si at 2.2 Å, Ti at 2.8 Å, which ranks 0.32 J/m² behind: contact potential +1.15 eV and work of separation 3.78 J/m², with a bare work function of 3.67 eV for TiSi₂ and Pd–Si nearest across (its joined cell's furthest atom, of Si, moved 1.32 Å; less sure, for a rearranged joined cell)", "another pair of endings ties with the first, in this ranking or in the potential's alone, so its values could have come first"], "bonding": "shortest distance across 2.34 Å (Pd–Si, the film's atom first); contacts within 1.17 times their covalent radii and 0.7 Å of both atoms' shortest: Pd–Si 44.6 per nm² at 2.34–2.81 Å", "structure": {"cell_A": [[-7.045, 3.563, 0.0], [-3.522, -7.127, 0.0], [0.0, 0.0, 38.4]], "symbols": "Ti Si Si Ti Si Si Ti Si Si Ti Si Si Ti Si Si Ti Si Si Ti Si Si Ti Si Si Ti Si Si Ti Si Si Ti Si Si Ti Si Si Ti Si Si Ti Si Si Ti Si Si Ti Si Si Ti Si Si Ti Si Si Ti Si Si Ti Si Si Sc Pd Pd Pd Sc Pd Pd Pd Sc Pd Pd Pd Sc Pd Pd Pd Sc Pd Pd Pd Sc Pd Pd Pd Sc Pd Pd Pd Sc Pd Pd Pd Sc Pd Pd Pd Sc Pd Pd Pd Sc Pd Pd Pd Sc Pd Pd Pd", "substrate_atoms": 60, "positions_from_the_learned_potential_A": [[-7.05, -2.67, 7.61], [-5.29, -0.89, 7.79], [-5.28, -2.67, 9.52], [-7.04, -0.89, 10.19], [-7.04, -2.67, 12.14], [-5.28, -0.89, 12.15], [-5.28, -2.67, 14.13], [-7.05, -0.89, 14.71], [-3.52, -2.67, 16.28], [-5.3, -0.89, 16.92], [-5.26, -2.62, 18.9], [-7.09, -0.87, 18.91], [-7.05, 0.89, 7.61], [-5.29, 2.67, 7.79], [-5.28, 0.89, 9.52], [-7.04, 2.67, 10.19], [-7.04, 0.89, 12.14], [-5.28, 2.67, 12.15], [-5.28, 0.89, 14.13], [-7.04, 2.67, 14.7], [-3.52, 0.89, 16.28], [-8.79, -4.46, 16.93], [-5.29, 0.89, 19.02], [-7.07, 2.7, 18.74], [-3.53, -2.67, 7.61], [-1.76, -0.89, 7.79], [-1.76, -2.67, 9.52], [-3.52, -0.89, 10.19], [-3.52, -2.67, 12.14], [-1.76, -0.89, 12.15], [-1.76, -2.67, 14.13], [-3.53, -0.89, 14.7], [-7.04, 0.89, 16.28], [-1.76, -0.89, 16.81], [-1.74, -2.65, 18.72], [-3.5, -0.92, 18.74], [-3.53, 0.89, 7.61], [-5.29, -4.45, 7.79], [-1.76, 0.89, 9.52], [-7.04, -4.46, 10.19], [-3.52, 0.89, 12.14], [-5.28, -4.45, 12.15], [-1.76, 0.89, 14.13], [-7.04, -4.45, 14.71], [-3.52, -6.24, 16.28], [-5.27, -4.44, 16.93], [-1.78, 0.87, 18.71], [-6.99, -4.48, 18.91], [-3.53, -6.24, 7.61], [-8.81, -0.89, 7.79], [-8.81, -2.67, 9.52], [-3.52, -4.46, 10.19], [-3.52, -6.24, 12.14], [-8.81, -0.89, 12.15], [-8.81, -2.67, 14.13], [-3.52, -4.45, 14.71], [-7.04, -2.67, 16.28], [-8.81, -0.91, 16.93], [-8.82, -2.73, 18.9], [-3.52, -4.46, 19.06], [-7.05, -2.68, 30.79], [-7.93, -0.01, 30.79], [-8.81, -1.79, 28.87], [-6.17, -0.9, 28.87], [-7.05, -2.68, 26.85], [-7.93, -0.01, 26.87], [-8.81, -1.78, 24.88], [-6.16, -0.9, 24.89], [-7.05, -2.67, 22.91], [-7.9, 0.06, 22.97], [-8.6, -1.42, 20.88], [-5.8, -1.11, 20.88], [-3.53, -4.46, 30.79], [-4.41, -1.79, 30.79], [-5.29, -3.57, 28.87], [-2.65, -2.68, 28.87], [-3.53, -4.47, 26.85], [-4.41, -1.79, 26.87], [-5.29, -3.58, 24.89], [-2.63, -2.68, 24.91], [-3.52, -4.46, 22.91], [-4.34, -1.82, 22.98], [-5.49, -3.92, 20.89], [-3.16, -2.48, 20.58], [-5.29, 0.88, 30.79], [-9.69, -3.58, 30.79], [-7.05, 1.77, 28.87], [-7.93, -4.47, 28.87], [-5.29, 0.88, 26.85], [-9.69, -3.57, 26.87], [-7.05, 1.79, 24.9], [-7.94, -4.46, 24.88], [-5.28, 0.88, 22.9], [-9.76, -3.55, 22.98], [-7.23, 1.24, 20.57], [-8.29, -4.23, 20.89], [-1.77, -0.9, 30.79], [-6.17, -5.36, 30.79], [-3.53, -0.01, 28.87], [-4.41, -6.25, 28.87], [-1.76, -0.9, 26.85], [-6.17, -5.36, 26.87], [-3.52, -0.02, 24.9], [-4.42, -6.25, 24.91], [-1.77, -0.9, 22.78], [-6.19, -5.42, 22.97], [-3.34, 0.54, 20.56], [-3.89, -6.43, 20.58]], "relaxed_positions_A": [[-7.05, -2.67, 7.61], [-5.29, -0.89, 7.79], [-5.28, -2.67, 9.52], [-7.04, -0.89, 10.19], [-7.04, -2.67, 12.14], [-5.28, -0.89, 12.15], [-5.28, -2.67, 14.13], [-7.04, -0.89, 14.69], [-3.52, -2.68, 16.27], [-5.3, -0.9, 16.91], [-5.25, -2.62, 18.93], [-7.09, -0.86, 18.93], [-7.05, 0.89, 7.61], [-5.29, 2.67, 7.79], [-5.28, 0.89, 9.52], [-7.04, 2.67, 10.19], [-7.04, 0.89, 12.14], [-5.28, 2.67, 12.15], [-5.28, 0.89, 14.13], [-7.04, 2.68, 14.67], [-3.53, 0.88, 16.27], [-8.79, -4.45, 16.91], [-5.28, 0.89, 19.02], [-7.07, 2.7, 18.72], [-3.53, -2.67, 7.61], [-1.76, -0.89, 7.79], [-1.76, -2.67, 9.52], [-3.52, -0.89, 10.19], [-3.52, -2.67, 12.14], [-1.76, -0.89, 12.15], [-1.76, -2.67, 14.13], [-3.53, -0.89, 14.67], [-7.03, 0.9, 16.27], [-1.76, -0.89, 16.78], [-1.74, -2.65, 18.7], [-3.49, -0.92, 18.72], [-3.53, 0.89, 7.61], [-5.29, -4.45, 7.79], [-1.76, 0.89, 9.52], [-7.04, -4.46, 10.19], [-3.52, 0.89, 12.14], [-5.28, -4.45, 12.15], [-1.76, 0.89, 14.13], [-7.04, -4.45, 14.69], [-3.53, -6.23, 16.27], [-5.29, -4.43, 16.91], [-1.79, 0.86, 18.7], [-6.99, -4.49, 18.93], [-3.53, -6.24, 7.61], [-8.81, -0.89, 7.79], [-8.81, -2.67, 9.52], [-3.52, -4.46, 10.19], [-3.52, -6.24, 12.14], [-8.81, -0.89, 12.15], [-8.81, -2.67, 14.13], [-3.52, -4.45, 14.68], [-7.04, -2.67, 16.28], [-8.8, -0.91, 16.91], [-8.84, -2.73, 18.92], [-3.52, -4.46, 19.04], [-7.05, -2.68, 30.79], [-7.93, -0.01, 30.79], [-8.81, -1.79, 28.87], [-6.17, -0.9, 28.87], [-7.05, -2.68, 26.85], [-7.93, -0.0, 26.87], [-8.81, -1.78, 24.88], [-6.17, -0.9, 24.87], [-7.05, -2.68, 22.95], [-7.91, 0.07, 22.95], [-8.61, -1.46, 20.92], [-5.84, -1.1, 20.92], [-3.53, -4.46, 30.79], [-4.41, -1.79, 30.79], [-5.29, -3.57, 28.87], [-2.65, -2.68, 28.87], [-3.52, -4.46, 26.85], [-4.41, -1.79, 26.87], [-5.29, -3.57, 24.88], [-2.63, -2.68, 24.9], [-3.52, -4.46, 22.95], [-4.34, -1.81, 22.96], [-5.48, -3.89, 20.93], [-3.15, -2.5, 20.57], [-5.29, 0.89, 30.79], [-9.69, -3.57, 30.79], [-7.05, 1.78, 28.87], [-7.93, -4.46, 28.87], [-5.29, 0.89, 26.85], [-9.69, -3.57, 26.87], [-7.05, 1.79, 24.89], [-7.93, -4.46, 24.87], [-5.28, 0.89, 22.95], [-9.76, -3.54, 22.96], [-7.21, 1.25, 20.56], [-8.26, -4.25, 20.92], [-1.76, -0.89, 30.79], [-6.17, -5.35, 30.79], [-3.53, -0.0, 28.87], [-4.41, -6.24, 28.87], [-1.76, -0.9, 26.85], [-6.17, -5.35, 26.87], [-3.52, -0.02, 24.89], [-4.42, -6.24, 24.9], [-1.76, -0.89, 22.82], [-6.18, -5.42, 22.95], [-3.36, 0.53, 20.56], [-3.9, -6.42, 20.57]], "largest_force_eV_per_A": 0.017}, "run_times": ["structure search with the learned potential PET-MAD and D3 (108 atoms): 237 s on 16 vCPUs (AMD EPYC).", "r²SCAN+rVV10 relaxation of a slab in our DFT code, 7 runs (48 to 108 atoms): 28 to 295 s each on 16 vCPUs (AMD EPYC, Intel Xeon).", "r²SCAN+rVV10 single point of a slab in our DFT code, 7 runs (48 to 108 atoms): 30 to 213 s each on 16 vCPUs (AMD EPYC, Intel Xeon)."]}